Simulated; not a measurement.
{"formula": "NdZnB5O10", "space_group": "P2_1/c", "property": "relaxed structure and formation energy", "method": {"name": "r²SCAN", "program": "our DFT code", "known_error": "On compounds of trivalent lanthanides with 4f in the core in our tests, it missed measured volumes by 1.5% and five formation enthalpies by 0.1 eV per atom on average. Its competing phases and elements may have used any of our builds. Put on one zero, their energies agreed within 0.13 meV per atom in nine of ten, but about one magnetic run in fifty ended in another state."}, "notes": ["A learned potential took the relaxation's first steps, and DFT finished it. No distortion of lower symmetry was looked for, except any that an order of spins or orbitals brings, so the crystal may be unstable against one.", "The hull is built from a list of measured and predicted phases of these elements, in the same method. Most of those were relaxed by a learned potential and then loosely by DFT, which in a few left the potential's cell as it was.", "A label such as B1 counts that element's sites, in the structure's order.", "Our list of phases has no other structure of this formula, so none was compared.", "Nd is calculated as trivalent, with its 4f electrons held in the core, so their moment and levels are left out. Its PAW file is pslibrary's, regenerated with an added f projector that was set by agreement with VASP.", "Holding 4f in the core leaves false steps in formation energy from one lanthanide to the next. In our tests against measurement, and relative to La₂O₃, the sesquioxides in plain r²SCAN are bound too weakly by 0.4 eV for each Pr, 0.25 for Nd and 0.1 for Sm, and too strongly by up to 0.1 for Tb to Er and 0.2 for Tm. Gd's and Lu's, with 4f in the valence, are 0.15 and 0.2 too weak on that scale. The steps are smaller in alloys. The energy above the hull mostly cancels these steps. A frozen 4f shell overstates the lanthanides' contraction. In our r²SCAN tests against measured cells, insulators' volumes were typically 2% too large with Pr or Nd and 1 to 2% too small with Dy to Tm, against 0.5% too large with Y, La or Lu.", "The gap in r²SCAN is usually too narrow, but the 4f levels that are left out, above all Pr's and Tb's, can really lie inside a wide gap, and make the real one narrower still."], "values": {"formation_energy_eV_per_atom": -2.719, "energy_above_hull_meV_per_atom": 0, "band_gap_eV": 5.96, "gap_is_direct": false, "least_direct_gap_eV": 6.0, "density_g_per_cm3": 4.51, "volume_Å3_per_atom": 9.18, "magnetic_order_without_4f_moments": "none", "dimensions_of_bonding": 3, "is_polar": false, "nearest_neighbours_Å": {"B–O": 1.34, "Zn–O": 2.04, "Nd–O": 2.34}, "neighbours": {"Nd": "10 O at 2.34 to 2.90 Å [1 more O at 3.57 Å]", "Zn": "6 O at 2.04 to 2.38 Å", "B1, B3 and B4": "4 O at 1.45 to 1.50 Å", "B2 and B5": "3 O at 1.34 to 1.38 Å", "O1, O7 and O8": "2 B at 1.36 to 1.50 Å (120 to 122° apart) and 1 Nd at 2.49 to 2.66 Å", "O2": "2 B at 1.48 and 1.49 Å (124° apart) and 2 Nd at 2.61 and 2.63 Å", "O3": "1 B at 1.34 Å and 2 Nd at 2.34 and 2.42 Å", "O4": "2 B at 1.47 and 1.48 Å (121° apart), 1 Zn at 2.38 Å and 1 Nd at 2.51 Å", "O5": "2 B at 1.49 Å (123° apart), 1 Zn at 2.27 Å and 1 Nd at 2.90 Å", "O6 and O10": "2 B at 1.37 to 1.49 Å (119 to 123° apart) and 1 Zn at 2.04 to 2.08 Å", "O9": "1 B at 1.37 Å, 2 Zn at 2.06 and 2.10 Å and 1 Nd at 2.52 Å"}, "shortest_distances_of_other_pairs_Å": {"Nd–B": 2.8, "Zn–Zn": 3.21, "Nd–Zn": 3.59, "Nd–Nd": 3.99}, "lowest_mixture_of_other_formulas": [{"formula": "NdB3O6", "space_group": "Pnma", "share_of_atoms": 0.588, "formation_energy_eV_per_atom": -2.97, "structure_is_from": "the Materials Project"}, {"formula": "Zn4B6O13", "space_group": "I-43m", "share_of_atoms": 0.271, "formation_energy_eV_per_atom": -2.308, "structure_is_from": "the Materials Project"}, {"formula": "ZnB4O7", "space_group": "Pbca", "share_of_atoms": 0.141, "formation_energy_eV_per_atom": -2.442, "structure_is_from": "the Materials Project"}], "energy_above_that_mixture_meV_per_atom": -3}, "measured": ["Measured at an unlisted temperature: a = 8.686 Å, b = 7.609 Å, c = 12.505 Å and β = 130.93° (Zeitschrift für Naturforschung B 51, 671, 1996; COD 7209487). The relaxed volume is the same. In the measured cell, the relaxed fractional coordinates put every atom within 0.02 Å of its measured place.", "Measured: volume 9.18 Å³/atom (diffraction)."], "structure": {"cell": {"a": 8.691, "b": 7.604, "c": 12.517, "beta": 130.98}, "sites": [["Nd", "4e", 0.0536, 0.1848, 0.2354], ["Zn", "4e", 0.4871, 0.588, 0.8779], ["B", "4e", 0.0928, 0.6731, 0.6092], ["B", "4e", 0.1548, 0.5964, 0.0027], ["B", "4e", 0.2715, 0.033, 0.0529], ["B", "4e", 0.3502, 0.5805, 0.2644], ["B", "4e", 0.485, 0.1865, 0.9147], ["O", "4e", 0.0278, 0.7236, 0.9878], ["O", "4e", 0.0877, 0.1064, 0.9153], ["O", "4e", 0.1182, 0.5432, 0.8859], ["O", "4e", 0.2068, 0.7152, 0.237], ["O", "4e", 0.2304, 0.5243, 0.6457], ["O", "4e", 0.3174, 0.5363, 0.1347], ["O", "4e", 0.3221, 0.0843, 0.8106], ["O", "4e", 0.3209, 0.6266, 0.5094], ["O", "4e", 0.4328, 0.1517, 0.431], ["O", "4e", 0.4448, 0.1524, 0.1296]], "relaxed_in": "r²SCAN", "before_relaxation": {"source": "a measured one from the Crystallography Open Database", "space_group": "P2_1/c", "cell": {"a": 8.686, "b": 7.609, "c": 12.505, "beta": 130.93}, "sites": [["Nd", "4e", 0.0528, 0.1837, 0.2356], ["Zn", "4e", 0.4858, 0.5885, 0.877], ["B", "4e", 0.0918, 0.6733, 0.6087], ["B", "4e", 0.1556, 0.5971, 0.0021], ["B", "4e", 0.2719, 0.0329, 0.0536], ["B", "4e", 0.3508, 0.5797, 0.264], ["B", "4e", 0.4835, 0.1858, 0.9145], ["O", "4e", 0.0265, 0.724, 0.9861], ["O", "4e", 0.0888, 0.1065, 0.9158], ["O", "4e", 0.1193, 0.5442, 0.8852], ["O", "4e", 0.2064, 0.7144, 0.2363], ["O", "4e", 0.2311, 0.5249, 0.6459], ["O", "4e", 0.3174, 0.5359, 0.134], ["O", "4e", 0.3199, 0.0858, 0.8095], ["O", "4e", 0.321, 0.6282, 0.5096], ["O", "4e", 0.4311, 0.1512, 0.4302], ["O", "4e", 0.4452, 0.153, 0.1301]]}}, "notes_on_the_results": {"notes": ["Through its 10 O, Nd shares edges with 2 Nd, 1 Zn and 5 B, and corners with 2 Zn and 7 B. Through its 6 O, Zn shares edges with 1 Nd, 1 Zn and 2 B, and corners with 2 Nd and 6 B. Through its 3 to 4 O, each B shares edges with 0 to 2 Nd and 0 to 1 Zn, and corners with 1 to 2 Nd, 0 to 2 Zn and 2 to 4 B (B–O–B 119 to 124°).", "The formation energy is relative to double hcp Nd, hcp Zn, α-rhombohedral B and O₂ molecules.", "The NdB₃O₆ in the mixture lies 11 meV per atom below a measured form, which is in space group C2/c (COD 7209453).", "The relaxed crystal is itself among the listed phases, one from the Materials Project, and the Materials Project or the COD lists a sample in its space group.", "No moments survive from a start with parallel spins.", "The band gap is indirect, from the zone-boundary point k = (0.5, 0.5, 0) to Γ. The least direct gap lies at Γ. Here k is in the reciprocal axes of the conventional cell."]}, "run_times": {"relaxation_and_ground_state": ["The learned potential PET-OMat, first guess at the structure, which DFT may not use (68 atoms): 23 s on 4 vCPUs (AMD EPYC).", "Our DFT code, r²SCAN single point, 2 runs (68 atoms): 20 s (3×3×3 k-mesh, spin-polarised) and 21 s (75 k-points) on 16 vCPUs (AMD EPYC).", "Our DFT code, r²SCAN relaxation (68 atoms, 3×3×3 k-mesh, 6 steps): 19 s on 16 vCPUs (AMD EPYC).", "Our DFT code, r²SCAN single point with band energies, 3 runs (68 atoms, 3×3×3 k-mesh): from 18 s (bands at 8 k-points) to 46 s (bands at 69 k-points) on 16 vCPUs (AMD EPYC), summing to 85 s.", "Together these used 40 vCPU-minutes."]}}